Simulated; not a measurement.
{"formula": "Co6Sn2B", "space_group": "Fm-3m", "property": "magnetic ground state among collinear orders", "method": {"name": "r²SCAN", "program": "dft", "known_error": "On metals of V to Ni other than oxides and halides in our tests, it told rightly whether a magnet has a net moment or is an antiferromagnet in 82 of 96, made strong magnets' net moments 14% too large on average, and gave moments to 13 of 22 that have no magnetic order. Its competing phases and elements may have used any of our builds. Put on one zero, their energies agreed within 0.13 meV per atom in nine of ten, but about one magnetic run in fifty ended in another state."}, "notes": ["The moments are spins alone, and a site's is that within a sphere whose radius is about 0.4 of its atom's shortest bond.", "The values with spin–orbit coupling rest on a further run, with no atom moved and the spins started along c. All the others leave it out.", "r²SCAN puts the magnetic metals Cr, Fe and Co too low in energy beside many of their compounds, so one that has been made can seem unstable, most of all where that element is among its competing phases. r²SCAN puts grey tin, the reference for Sn, about 0.1 eV per atom too far below white tin, the metal (against the real difference in Mehl et al., arXiv:2010.07168). So a metal's formation energy can be about 0.1 eV too high for each Sn atom, as our fit to measured intermetallics also finds, with a wide scatter. That changes its energy above the hull only where elemental Sn is a competing phase.", "Plain r²SCAN's moments in the antiferromagnetic metals that we tested were about right where the measured ones are large, but 1 to 2 μB too high where those are about 2 μB or less. Plain r²SCAN also gives moments, small or large, to many metals that have no magnetic order."], "caution": "Some of these results are doubtful; see the notes after them.", "values": {"magnetic_order": "antiferromagnetic", "kind_of_order_is_decided_in_this_method": true, "net_moment_μB_per_formula_unit": 0.0, "site_moments_μB": {"Co": [1.03, -1.03]}, "with_spin_orbit": {"sizes_of_spin_moments_μB": {"Co": 1.03}}, "without_it_on_the_same_k_points": {"sizes_of_spin_moments_μB": {"Co": 1.03}}, "list_of_orders": [{"order": "the ground state's order (spins opposed in none of the Co–Co pairs at 2.54 Å, half at 2.75 Å and none at 3.60 Å)", "energy_meV_per_magnetic_atom": -11.2}, {"order": "parallel spins (0.7 μB on Co)", "energy_meV_per_magnetic_atom": 0}, {"order": "spins opposed in none of the Co–Co pairs at 2.54 Å, 2/3 at 2.75 Å and none at 3.60 Å", "energy_meV_per_magnetic_atom": 0.3}, {"order": "spins opposed in half of the Co–Co pairs at 2.54 Å, none at 2.75 Å and all at 3.60 Å", "energy_meV_per_magnetic_atom": 10.9}]}, "structure": {"cell": {"a": 7.524}, "sites": [["Co", "24e", 0.2601, 0, 0], ["Sn", "8c", 0.25, 0.25, 0.25], ["B", "4a", 0, 0, 0]], "relaxed_in": "r²SCAN", "starting_structure": "a calculated one from the Alexandria database"}, "ground_state": {"method": "r²SCAN", "program": "dft", "energy_above_hull_meV_per_atom": 153}, "notes_on_the_results": {"notes": ["By their coarse meshes of k-points, the list's energies can be several meV off.", "Spins are parallel out to 2.55 Å, and opposed in half of the Co–Co pairs at 2.77 Å and in none at 3.61 Å. The spins form (111) layers 2.1 to 2.3 Å apart, two up and two down.", "This is the lowest state found from 13 collinear starts. The list's distances and energies, per Co, are from rougher runs with fewer k-points, on the structure relaxed from parallel spins. With the two compared states relaxed and with the full k-points, this state lies 12.4 meV per Co below parallel spins. The list leaves out further states, from +21 up."]}}